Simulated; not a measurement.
{"formula": "FeTiSbO6", "space_group": "P-31c", "property": "magnetic ordering temperature, exchange couplings and magnons", "method": {"name": "r²SCAN+U (U = 2.5 eV on Fe and 1.4 eV on Ti) fit to collinear orders' energies, with a classical Monte Carlo", "program": "The DFT code and UppASD 6.0.2", "known_error": "On oxides and fluorides with a U it was mostly too low, and came within a quarter of the measured ordering temperature for 7 of 9 in our first test but only 1 of 11 in a second, where it gave 0.1 to 2 times the measured one, and it was far too high for a ferromagnetic iodide."}, "notes": ["These values belong to the calculated collinear order, which may well not be the real one, and another order would have others.", "The couplings are from the energies of collinear orders, with the relaxed crystal held. 11 runs were made, in cells of up to 36 atoms. The k-meshes have 24 to 48 points.", "The model leaves out anisotropy, which can hold a collinear order against a small gain.", "The Curie–Weiss temperature is much rougher than an ordering temperature, and can have the wrong sign where couplings compete.", "A coupling's neighbours are the number of such pairs that an atom of its first site has, on average.", "With the same couplings, quantum spins S would have mean-field and Curie–Weiss temperatures (S + 1)/S times as large as these classical ones.", "With a U the couplings and magnons may still be too strong. Classical spins order too low, which can hide that in the temperature.", "The values leave out spin–orbit coupling.", "The remaining notes are on the crystal's structure and ground state.", "In our tests on oxides, the gap in r²SCAN with a U missed measured ones by 0.5 eV on average, and was about as often too wide as too narrow.", "r²SCAN+U can choose the wrong magnetic order, or give one to a crystal that really has none."], "caution": "Some of these results are doubtful; see the notes after them.", "structure": {"cell": {"a": 5.069, "c": 8.771}, "sites": [["Fe", "2b", 0, 0, 0], ["Ti", "2c", "1/3", "2/3", 0.25], ["Sb", "2d", "2/3", "1/3", 0.25], ["O", "12i", 0.003, 0.3426, 0.1297]], "relaxed_in": "r²SCAN+U (U = 2.5 eV on Fe and 1.4 eV on Ti)", "starting_structure": "a calculated one from the Alexandria database"}, "values": {"neel_temperature_K": null, "mean_field_temperature_K": null, "curie_weiss_temperature_K": -63, "model_keeps_the_order": false, "magnon_bandwidth_meV": null, "mean_spins_with_what_they_induce_μB": {"Fe": 5.0}, "chief_couplings": [{"pair": "Fe–Fe", "distance_Å": 4.39, "neighbours": 2, "spins": "opposed", "J_meV": -0.41}, {"pair": "Fe–Fe", "distance_Å": 5.07, "neighbours": 6, "spins": "parallel", "J_meV": -0.23}, {"pair": "Fe–Fe", "distance_Å": 6.7, "neighbours": 6, "spins": "opposed", "J_meV": -2.33}, {"pair": "Fe–Fe", "distance_Å": 8.77, "neighbours": 2, "spins": "parallel", "J_meV": -0.05}]}, "ground_state": {"method": "r²SCAN+U", "program": "dft", "energy_above_hull_meV_per_atom": 109, "magnetic_order": "antiferromagnetic"}, "notes_on_the_results": {"notes": ["They are fitted to E = −Σ J e·e over pairs of unit vectors, so a positive J favours parallel spins. There are 4 couplings, out to 8.8 Å, which take in those of longer bonds. The fit has no separate term for 2 bonds within that reach, the shortest at 6.70 Å, so their couplings are either missing or taken in by others. The fit misses the energies by 0.02 meV per spin, where those energies span 15 meV per spin.", "All of one atom's couplings add up to: Fe +13.3 meV. In such a sum each counts as positive where it favours this order. In the model, parallel spins lie 15 meV per spin above this order, with the structure held.", "Cooled in UppASD, the model ends in a spiral or canted state, 0.51 meV per spin below this order. That gain is 7.1% of the cooled state's energy. In that state the Fe–Fe pairs at 4.39 Å that are opposed in this order have a mean cosine of +0.50, and the Fe–Fe pairs at 5.07 Å that are parallel in this order have a mean cosine of −0.50.", "In a classical Monte Carlo (UppASD) the cooled state orders at 41 K, against 55 K in mean field. Since that state isn't the collinear order that was calculated, neither of its temperatures is given as a value.", "The remaining notes are on the crystal's structure and ground state.", "Another structure of this formula, one from the Materials Project in space group P4_2nm, lies 102 meV per atom below the crystal."]}, "run_times": {"this_property": ["r²SCAN+U single point, 2 runs (18 atoms, 48 k-points, spin-polarised): 16 to 17 s each on 4 vCPUs (Intel Xeon).", "r²SCAN+U single point, 9 runs (36 atoms, spin-polarised): from 10 s (24 k-points) to 39 s (48 k-points) on 16 vCPUs, summing to 3.3 min.", "UppASD, classical Heisenberg Monte Carlo temperature scan with the model's ground state (2 spins and 16 couplings per cell, supercells of some thousands of spins): 31 s on 16 vCPUs (AMD EPYC).", "Together these used 64 vCPU-minutes."]}}